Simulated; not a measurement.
{"formula": "C14H11FN2OS", "space_group": "P-1", "property": "band gap", "method": {"name": "HSE06, without phonons or spin–orbit coupling, but for the values that name the coupling", "program": "dft", "known_error": ""}, "notes": ["Coordinates of k are in the reciprocal axes of the conventional cell."], "caution": "The crystal's structure or ground state is in some doubt; see the notes after the results.", "structure": {"cell": {"a": 5.309, "b": 9.757, "c": 12.192, "alpha": 87.42, "beta": 92.7, "gamma": 94.33}, "sites": [["C", "2i", 0.0133, 0.2392, 0.3807], ["C", "2i", 0.0314, 0.0273, 0.6962], ["C", "2i", 0.0651, 0.7324, -0.0042], ["C", "2i", 0.0631, 0.3984, 0.8413], ["C", "2i", 0.1078, 0.3586, 0.9514], ["C", "2i", 0.1555, 0.6525, 0.2157], ["C", "2i", 0.1583, 0.0666, 0.2668], ["C", "2i", 0.1726, 0.8574, 0.5842], ["C", "2i", 0.1825, 0.1996, 0.3059], ["C", "2i", 0.2, 0.99, 0.6208], ["C", "2i", 0.2839, 0.7834, 0.0521], ["C", "2i", 0.3277, 0.743, 0.1618], ["C", "2i", 0.3374, 0.4952, 0.6941], ["C", "2i", 0.3866, 0.2957, 0.2621], ["H", "2i", 0.0199, 0.3423, 0.4106], ["H", "2i", 0.0281, 0.7638, 0.9106], ["H", "2i", 0.0472, 0.1314, 0.7244], ["H", "2i", 0.1902, 0.6228, 0.3012], ["H", "2i", 0.2787, 0.3979, 0.9951], ["H", "2i", 0.2898, 0.0381, 0.2081], ["H", "2i", 0.3203, 0.5728, 0.8415], ["H", "2i", 0.3482, 0.0622, 0.5903], ["H", "2i", 0.4209, 0.8522, 0.01], ["H", "2i", 0.4213, 0.399, 0.4079], ["H", "2i", 0.4984, 0.7809, 0.2066], ["O", "2i", 0.4666, 0.282, 0.1704], ["N", "2i", 0.2409, 0.4958, 0.7935], ["N", "2i", 0.4807, 0.3988, 0.3294], ["S", "2i", 0.2634, 0.3785, 0.5995], ["F", "2i", 0.3348, 0.8196, 0.5112]], "relaxed_in": "r²SCAN+rVV10", "starting_structure": "a measured one from the Crystallography Open Database"}, "values": {"band_gap_eV": 3.31, "gap_type": "indirect", "valence_top_at": "zone-boundary point k = (0.5, −0.5, 0)", "conduction_bottom_at": "zone-boundary point k = (0.5, 0, −0.5)", "least_direct_gap_eV": 3.35, "least_direct_gap_at": "zone-boundary point k = (0.5, 0, −0.5)", "band_gap_with_spin_orbit_eV": 3.31}, "ground_state": {"method": "r²SCAN+rVV10", "program": "dft", "energy_above_hull_meV_per_atom": 234, "band_gap_eV": 2.48, "magnetic_order": "none"}, "notes_on_the_results": {"notes": ["Spin–orbit coupling doesn't change the gap in r²SCAN on this structure, and so is taken not to change HSE06's.", "The remaining notes are on the crystal's structure and ground state.", "Its volume ends 7% smaller and its cell's a ends 6% shorter than in the measured structure from which it began. The calculation leaves out thermal and zero-point expansion."]}, "run_times": {"this_property": ["HSE06 single point with band energies (60 atoms, 20 k-points, bands at 6 k-points): 67 s on 32 vCPUs (Intel Xeon).", "r²SCAN single point, 2 runs (60 atoms): 9 s (16 k-points) and 42 s (64 k-points) on 16 vCPUs (Intel Xeon).", "r²SCAN single point with band energies, 3 runs (60 atoms, 16 k-points): from 14 s (bands at 15 k-points) to 62 s (bands at 80 k-points) on 16 vCPUs (Intel Xeon), summing to 99 s.", "r²SCAN+SOC single point with band energies (60 atoms, 16 k-points, with a search for the band edges over many further k-points): 35 s on 16 vCPUs (Intel Xeon).", "Together these used 85 vCPU-minutes.", "Of these, the runs added for a study of the band edges with spin–orbit coupling (methods run: r²SCAN, r²SCAN+SOC) used 49 vCPU-minutes.", "A calculation may also rest on runs that weren't added for it."]}}